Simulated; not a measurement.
{"formula": "Cs4CaNp3O12", "space_group": "Im-3m", "property": "Mössbauer parameters", "of": {"nucleus": "237Np"}, "method": {"name": "r²SCAN", "program": "dft", "known_error": "In our tests its isomer shifts missed 6 measured ones by 6 mm/s on average, of a range of 92."}, "notes": ["The parameters are for atoms at rest. They are calculated with harder PAW data than usual. Velocities are for the γ ray of 59.54 keV. They are calculated without the U, on the structure and in the magnetic order that r²SCAN+U gave. The coupling is eQVzz, for the ground level's tabulated quadrupole moment Q of +3886 mb (Stone, IAEA, INDC(NDS)-0833, 2021).", "The isomer shift is against NpAl₂, from the density at the nucleus by a straight line that is fitted to the measured shifts of 6 sites. So few sites, of which only one is in a metal, make the known error itself unsure. The one of Np(VI) was missed by 16 mm/s when it was left out of the fit. We haven't compared this nucleus's calculated couplings with measured ones.", "Spin–orbit coupling is left out, which can move the gradients at and beside Np. In our tests it moved some heavy elements' by next to nothing, and Bi's in Bi₂Se₃ by over half.", "The gradients are those of the magnetic state, whose order, uneven filling of the orbitals or slight distortion can give a site a gradient or an asymmetry that the structure's symmetry forbids.", "The remaining notes are on the crystal's structure and ground state.", "The ground state's moments on neptunium are the spins alone, without the orbital moments that spin–orbit coupling brings. The real moments on neptunium, and their order, may be quite different, or they may vanish.", "With spin–orbit coupling a gap in r²SCAN+U is usually too narrow, so it needn't be nearer the real one than the gap without.", "r²SCAN+U can choose the wrong magnetic order, or give one to a crystal that really has none."], "caution": "The crystal's structure or ground state is in some doubt; see the notes after the results.", "structure": {"cell": {"a": 8.778}, "sites": [["Cs", "8c", 0.25, 0.25, 0.25], ["Ca", "2a", 0, 0, 0], ["Np", "6b", 0, 0.5, 0.5], ["O", "12d", 0.25, 0, 0.5], ["O", "12e", 0.2806, 0, 0]], "relaxed_in": "r²SCAN+U (U = 1 eV on Np)", "starting_structure": "a calculated one from the Alexandria database"}, "values": {"sites": {"Np": {"isomer_shift_mm_per_s": -56, "quadrupole_coupling_mm_per_s": null}}}, "ground_state": {"method": "r²SCAN+U", "program": "dft", "energy_above_hull_meV_per_atom": 32, "magnetic_order": "antiferromagnetic"}, "notes_on_the_results": {"notes": ["At Np the calculation gives a quadrupole coupling eQVzz of +67.43 mm/s, from Vzz = +34.5 along ⟨100⟩ (towards a neighbouring O) and η = 0, with Vzz in 10²¹ V/m².", "No quadrupole coupling is given as a value, since the f shell may be partly filled, and this calculation can't be relied on for which of its orbitals are filled.", "No hyperfine field is given, since at Np it usually comes mostly from the 5f electrons' orbital moment, which needs spin–orbit coupling.", "The remaining notes are on the crystal's structure and ground state.", "The electrons with a U may settle in several states, and this is the lowest that a search found in this cell.", "The ground state's band edges weren't searched for again with spin–orbit coupling, so its gap with that may be too wide."]}, "run_times": {"this_property": ["r²SCAN single point, 2 runs (40 atoms, spin-polarised): 56 s (3×3×3 k-mesh) and 69 s (54 k-points) on 16 vCPUs (Intel Xeon).", "r²SCAN single point with electric field gradients (40 atoms, 54 k-points, spin-polarised, 800 eV cutoff): 93 s on 16 vCPUs (Intel Xeon).", "Together these used 58 vCPU-minutes."]}}